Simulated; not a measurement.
{"formula": "Sr2Cu2Al3", "space_group": "C2/m", "property": "plasma frequency and Fermi velocity", "method": {"name": "r²SCAN", "program": "The DFT code and BoltzTraP2 26.3.1", "known_error": "In our tests on 28 metals, its plasma frequencies missed the measured ones by 13% in the median and were mostly too high, most of all in the magnets Fe and FeSn, at 1.7 and 2.6 times the measured."}, "notes": ["BoltzTraP2 interpolated the bands from 947 irreducible k-points. The sums over the Fermi surface are at 300 K, without spin–orbit coupling. The plasma frequency is Drude's, unscreened. All electrons are taken to have one mean free path λ, which isn't calculated. Correlations that make electrons heavier are left out."], "values": {"plasma_frequency_eV": 4.23, "rms_fermi_velocity_1e5_m_per_s": 6.29, "resistivity_times_mean_free_path_1e-16_ohm_m2": 19.1, "lowest_plasma_frequency_eV": 3.48, "highest_plasma_frequency_eV": 4.8, "resistivity_times_mean_free_path_along_best_axis_1e-16_ohm_m2": 15.5, "resistivity_times_mean_free_path_along_worst_axis_1e-16_ohm_m2": 26.0}, "structure": {"cell": {"a": 11.487, "b": 4.192, "c": 7.596, "beta": 123.81}, "sites": [["Sr", "4i", 0.3674, 0, 0.2366], ["Cu", "4i", 0.3755, 0, 0.7989], ["Al", "2a", 0, 0, 0], ["Al", "4i", 0.1577, 0, 0.4301]], "relaxed_in": "r²SCAN", "starting_structure": "a calculated one from the Alexandria database"}, "ground_state": {"method": "r²SCAN", "program": "dft", "energy_above_hull_meV_per_atom": 40, "magnetic_order": "none"}, "notes_on_the_results": {"notes": ["The plasma frequency is 4.80 eV along b, 4.30 at 17° from [101] and 3.48 at 10° from [10−1], with a root mean square of 4.23. On their own k-mesh, these sums have 0.37 states per eV and atom at the Fermi level.", "The resistivity times λ is 15.5 × 10⁻¹⁶ Ω m² along b, 18.5 at 13° from [101] and 26.0 at 14° from [10−1], with a harmonic mean of 19.1."]}, "run_times": {"this_property": ["r²SCAN single point with band energies, 5 runs (7 atoms, 288 k-points): from 8 s (bands at 128 k-points) to 14 s (bands at 320 k-points) on 16 vCPUs (AMD EPYC), summing to 57 s.", "BoltzTraP2, band interpolation and Boltzmann transport, 3 runs (7 atoms, 4 bands): from 8 s (128 irreducible k-points) to 10 s (418 irreducible k-points) on 4 vCPUs (AMD EPYC), summing to 26 s.", "Together these used 17 vCPU-minutes."]}}